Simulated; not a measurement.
{"formula": "HfPdSn", "space_group": "F-43m", "property": "relaxed structure and ground state", "method": {"name": "B3LYP", "program": "dft", "in_general": "The crystal is relaxed with density functional theory in a plane-wave PAW code, using B3LYP, a hybrid functional that was fitted to molecules, with a fifth of exact exchange, with spin. DFT starts from a learned potential's guess (PET-MAD or PET-OMat) where that lies near the starting structure, and from the starting structure too where the guess goes far. A few collinear magnetic orders are tried wherever a moment survives, and the relaxation keeps the starting symmetry unless such an order lowers it. All this is at 0 K, for perfectly ordered crystals, without zero-point energy, spin–orbit coupling, a Hubbard U or long-range dispersion forces. Here r²SCAN relaxes each crystal first and searches its magnetic orders. B3LYP then relaxes it again on a coarser k-mesh, and its energy is corrected to the usual mesh by the change that r²SCAN shows between the two. In HSE06, where we tested it, that leaves an error of about 2 meV per atom in an insulator, and up to 20 in a metal. Where both functionals give a crystal no moments and a gap of over 0.15 eV, and r²SCAN shows that the coarser mesh displaces its structure, that is corrected in the same way."}, "structure": {"cell": {"a": 6.395}, "sites": [["Hf", "4a", 0, 0, 0], ["Pd", "4c", 0.25, 0.25, 0.25], ["Sn", "4b", 0.5, 0.5, 0.5]], "relaxed_in": "B3LYP", "starting_structure": "a measured one from the Crystallography Open Database", "before_relaxation": {"space_group": "F-43m", "cell": {"a": 6.299}, "sites": [["Hf", "4a", 0, 0, 0], ["Pd", "4c", 0.25, 0.25, 0.25], ["Sn", "4b", 0.5, 0.5, 0.5]]}}, "values": {"volume_Å3_per_atom": 21.8, "density_g_per_cm3": 10.25, "formation_energy_eV_per_atom": -0.797, "band_gap_eV": 1.05, "least_direct_gap_eV": 2.13, "magnetic_order": "none"}, "measured": ["Measured at an unlisted temperature: a = 6.299 Å (Marazza et al., Journal of the Less-Common Metals 39, 341, 1975; COD 1527754). The relaxed volume is 4.6% larger."], "notes_on_the_results": {"notes": ["Relaxed HfPdSn: space group F-43m, 3 atoms in the primitive cell, 21.80 Å³ per atom, 10.25 g/cm³", "Neighbours: Hf has 4 Pd at 2.77 Å and 6 Sn at 3.20 Å. Pd has 4 Hf at 2.77 Å and 4 Sn at 2.77 Å. Sn has 4 Pd at 2.77 Å and 6 Hf at 3.20 Å.", "Formation energy: −0.797 eV per atom, from hcp Hf (space group P6_3/mmc), fcc Pd (space group Fm-3m, ferromagnetic in the lowest state that our search found in B3LYP, unlike the real metal) and grey Sn (space group Fd-3m).", "Magnetism: no moments. No lower state with moments came from a search in r²SCAN, or from a start with high spins in B3LYP.", "r²SCAN had relaxed the crystal to 21.07 Å³ per atom.", "Band gap (B3LYP): 1.05 eV, indirect, from Γ to X. The least direct gap is 2.13 eV, at X. On this structure r²SCAN's gap is 0.46 eV, and its least direct gap is 1.54 eV."]}, "run_times": {"this_calculation": ["r²SCAN single point, 5 runs (3 atoms): from 2 s (5×5×5 k-mesh) to 3 s (8×8×8 k-mesh) on 4 vCPUs (AMD EPYC), summing to 14 s.", "r²SCAN relaxation (3 atoms, 7×7×7 k-mesh, 4 steps): 4 s on 4 vCPUs (AMD EPYC).", "B3LYP single point, 3 runs (3 atoms): from 9 s (5×5×5 k-mesh) to 23 s (5×5×5 k-mesh, spin-polarised) on 16 vCPUs, summing to 48 s.", "B3LYP single point (3 atoms, 5×5×5 k-mesh, spin-polarised): 11 s on 16 vCPUs (AMD EPYC).", "B3LYP relaxation (3 atoms, 5×5×5 k-mesh, 4 steps): 10 s on 16 vCPUs (AMD EPYC).", "r²SCAN single point with band energies, 2 runs (3 atoms, 7×7×7 k-mesh): 2 s (bands at 5 k-points) and 3 s (bands at 72 k-points) on 4 vCPUs (AMD EPYC).", "Together these used 20 vCPU-minutes."]}}